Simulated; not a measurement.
{"formula": "Ti3TaC4", "space_group": "Cmmm", "property": "surface energy and work function", "of": {"face": "(0 1 0)", "terminations": ["Ti2C2, with TiTaC2 at 2.18 Å beneath it as cut", "TiTaC2, with Ti2C2 at 2.18 Å beneath it as cut"]}, "method": {"name": "r²SCAN on a slab", "program": "dft", "known_error": "In our r²SCAN tests, work functions were 0.2 eV too low on average and up to 0.7 (37 faces of 16 crystals), and five elements' mean surface energies within 21% of measurement; compounds' are untested."}, "notes": ["The surface stress is rough: in our test on one face of a metal, it went from 0.8 to 1.9 N/m with the mesh and the thickness.", "The cut breaks 21.0 Ti–Ta (3.09 Å), 21.0 Ti–Ti (3.09 Å), 15.7 Ti–C (2.17 to 2.18 Å) and 5.2 Ta–C (2.19 Å) bonds per nm², for the two new faces together.", "The slab's two sides differ, so its energy and stress are their means, and any pair of numbers is in the order of the terminations.", "The slab is bare and stoichiometric. A learned potential (PET-OMat) chose its cut and starting positions, from which r²SCAN relaxed it, with its middle held. A reconstruction may have been missed, and no other thickness was tried.", "The values leave out spin–orbit coupling."], "values": {"mean_surface_energy_J_per_m2": 1.74, "work_function_eV": [4.14, 3.85], "mean_tensile_surface_stress_averaged_over_directions_N_per_m": 3.6, "outer_atoms_move_out_from_slab_middle_A": [{"C": 0.01, "Ti": -0.09}, {"C": 0.03, "Ta": -0.11, "Ti": -0.1}]}, "structure": {"cell": {"a": 6.172, "b": 8.722, "c": 3.09}, "sites": [["Ti", "2a", 0, 0, 0], ["Ti", "4f", 0.25, 0.25, 0.5], ["Ta", "2b", 0.5, 0, 0], ["C", "4h", 0.2478, 0, 0.5], ["C", "4i", 0, 0.249, 0]], "relaxed_in": "r²SCAN", "starting_structure": "a calculated one from the Alexandria database", "slab": {"atoms": 24, "thickness_A": 13.1, "surface_cell": {"a": 3.09, "b": 6.17, "gamma": 90.0}}}, "ground_state": {"method": "r²SCAN", "program": "dft", "energy_above_hull_meV_per_atom": 3, "magnetic_order": "none"}, "run_times": {"this_property": ["The learned potential PET-OMat, first guess at the structure, which DFT may not use (8 atoms): 13 s on 4 vCPUs (AMD EPYC).", "The learned potential PET-OMat, screening and relaxations of candidate slabs, 3 runs (at most 112 atoms): from 26 s (1 face) to 2.1 min (13 faces) on 16 vCPUs (AMD EPYC), summing to 3.6 min.", "r²SCAN relaxation in a fixed cell, 3 runs (cell with vacuum): from 20 s (24 atoms, 72 k-points, 4 steps) to 97 s (48 atoms, 42 k-points, 5 steps) on 16 vCPUs (AMD EPYC), summing to 2.3 min.", "r²SCAN single point, 6 runs: from 17 s (8 atoms, 2,430 k-points) to 1.9 min (48 atoms, 99 k-points, cell with vacuum) on 16 vCPUs (AMD EPYC), summing to 4.1 min.", "Together these used 2.7 vCPU-hours.", "These runs were for 3 cuts of its faces together."]}}